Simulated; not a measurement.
{"formula": "CsTlSnCl4", "space_group": "I4mm", "property": "Bader charges", "method": {"name": "r²SCAN+rVV10, with Bader's analysis of the density", "program": "our DFT code", "known_error": "In our tests on over 100 crystals, our DFT code's and VASP's mean charges of an element differed by 0.01 e in the median, and by about 0.3 e at most, in perchlorates, where our DFT code's match a calculation with all the electrons."}, "notes": ["A Bader charge is not an oxidation state: in a salt it's usually smaller, and in an alloy it also counts how the atoms share the space.", "Our own script averages the atoms' charges, and gives any maximum of the density on a bond between two like atoms of a non-metal or metalloid to those atoms.", "The values leave out spin–orbit coupling.", "The remaining notes are on the crystal's structure and ground state.", "Without spin–orbit coupling, the gap in r²SCAN+rVV10 of a halide of Tl or Pb is typically about 10% too narrow.", "With spin–orbit coupling a gap in r²SCAN+rVV10 is usually too narrow, so it needn't be nearer the real one than the gap without."], "structure": {"cell": {"a": 5.461, "c": 16.544}, "sites": [["Cs", "2a", 0, 0, 0], ["Tl", "2a", 0, 0, 0.2797], ["Sn", "2a", 0, 0, 0.6415], ["Cl", "2a", 0, 0, 0.455], ["Cl", "2a", 0, 0, 0.7991], ["Cl", "4b", 0, 0.5, 0.148]], "relaxed_in": "r²SCAN+rVV10", "starting_structure": "a calculated one from the Alexandria database"}, "values": {"mean_charges_e": {"Cs": 0.89, "Tl": 0.78, "Sn": 1.32, "Cl": -0.75}, "mean_basin_volumes_Å3": {"Cs": 40.5, "Tl": 35.6, "Sn": 20.9, "Cl": 34.8}}, "ground_state": {"method": "r²SCAN+rVV10", "program": "our DFT code", "energy_above_hull_meV_per_atom": 78, "magnetic_order": "none"}, "notes_on_the_results": {"notes": ["The basins leave out 4% of the cell, where the density is under 0.001 electrons per bohr³."]}, "run_times": {"this_property": ["Our DFT code, r²SCAN+rVV10 single point with Bader charges (7 atoms, 147 k-points): 28 s on 4 vCPUs (Intel Xeon)."]}}